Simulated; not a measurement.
{"formula": "Na3AuO3", "space_group": "P4_2/mnm", "property": "Mössbauer parameters", "of": {"nucleus": "197Au"}, "method": {"name": "r²SCAN", "program": "dft", "known_error": "Those of linear gold(I) were 11 to 38% too small, and those of square-planar gold(III) up to 1.9 mm/s off, most of all where the measured one is near zero."}, "notes": ["Spin–orbit coupling is left out, which can move the gradients at and beside Au. In our tests it moved some heavy elements' by next to nothing, and Bi's in Bi₂Se₃ by over half.", "The remaining notes are on the crystal's structure and ground state.", "In our tests on compounds of Rh, Ir, Pd, Pt or Au with oxygen or a halogen, the gap in r²SCAN was typically 30 to 50% narrower than HSE06's, which may itself be too wide."], "structure": {"cell": {"a": 9.342, "c": 4.524}, "sites": [["Na", "4f", 0.1446, 0.1446, 0], ["Na", "8i", 0.1238, 0.6214, 0], ["Au", "4f", 0.3828, 0.3828, 0], ["O", "4g", 0.3969, 0.6031, 0], ["O", "8i", 0.17, 0.3845, 0]], "relaxed_in": "r²SCAN", "starting_structure": "a calculated one from the Materials Project"}, "values": {"sites": {"Au": {"isomer_shift_mm_per_s": null, "quadrupole_splitting_mm_per_s": 2.34, "Vzz_1e21_V_per_m2": 21.7, "asymmetry": 0.29, "Vzz_axis": "along c"}}}, "ground_state": {"method": "r²SCAN", "program": "dft", "energy_above_hull_meV_per_atom": 0, "magnetic_order": "none"}, "notes_on_the_results": {"notes": ["The parameters are for atoms at rest. Velocities are for the γ ray of 77.3 keV. The splitting has the sign of eQVzz, for the ground level's tabulated quadrupole moment Q of +547 mb (Stone, IAEA, INDC(NDS)-0833, 2021).", "At Au the isomer shift comes out as +2.24 mm/s.", "By Löwdin's projections in the DFT code, Au's d orbitals hold 9.04 electrons, and dxy + dx²−y² − (dxz + dyz)/2 − dz² is −0.62, with z along the axis of Vzz. These counts move charge from anions to cations, so they compare only between sites with like neighbours, and to about 0.03 electron. A positive imbalance makes Vzz more positive, but uneven p orbitals, which aren't counted, often outweigh it.", "The isomer shift is against a source in Pt, from the density at the nucleus by a straight line that is fitted to the measured shifts of 12 sites. It misses those by nearly a fifth of their range, so the shift isn't given as a value."]}, "run_times": {"this_property": ["r²SCAN single point with electric field gradients (28 atoms, 90 k-points): 58 s on 4 vCPUs (Intel Xeon).", "r²SCAN single point (28 atoms, 90 k-points): 23 s on 4 vCPUs (Intel Xeon).", "Together these used 5.4 vCPU-minutes."]}}